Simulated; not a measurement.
{"formula": "CoAs", "space_group": "Pnma", "property": "plasma frequency and Fermi velocity", "method": {"name": "r²SCAN", "program": "The DFT code and BoltzTraP2 26.3.1", "known_error": "In our tests on 28 metals, its plasma frequencies missed the measured ones by 13% in the median and were mostly too high, most of all in the magnets Fe and FeSn, at 1.7 and 2.6 times the measured."}, "notes": ["BoltzTraP2 interpolated the bands from 840 irreducible k-points. The sums over the Fermi surface are at 300 K, without spin–orbit coupling. The plasma frequency is Drude's, unscreened. All electrons are taken to have one mean free path λ, which isn't calculated. Correlations that make electrons heavier are left out.", "These are the figures of the magnetic order that is given, and can change much with that order.", "The remaining notes are on the crystal's structure and ground state.", "r²SCAN puts the magnetic metals Cr, Fe and Co too low in energy beside many of their compounds, so one that has been made can seem unstable, most of all where that element is among its competing phases.", "r²SCAN can give a metal moments that are too large, or that the real one lacks, and can choose the wrong order."], "values": {"plasma_frequency_eV": 3.88, "rms_fermi_velocity_1e5_m_per_s": 4.66, "resistivity_times_mean_free_path_1e-16_ohm_m2": 15.9, "lowest_plasma_frequency_eV": 3.38, "highest_plasma_frequency_eV": 4.38, "resistivity_times_mean_free_path_along_best_axis_1e-16_ohm_m2": 12.3, "resistivity_times_mean_free_path_along_worst_axis_1e-16_ohm_m2": 21.1, "spin_polarisation_of_current_percent": 37}, "structure": {"cell": {"a": 5.218, "b": 3.455, "c": 5.861}, "sites": [["Co", "4c", -0.0014, 0.25, 0.2055], ["As", "4c", 0.2034, 0.25, 0.5856]], "relaxed_in": "r²SCAN", "starting_structure": "a measured one from the Crystallography Open Database"}, "ground_state": {"method": "r²SCAN", "program": "dft", "energy_above_hull_meV_per_atom": 17, "magnetic_order": "ferromagnetic"}, "notes_on_the_results": {"notes": ["The plasma frequency is 4.38 eV along b, 3.80 along c and 3.38 along a, with a root mean square of 3.88.", "The resistivity times λ is 12.3 × 10⁻¹⁶ Ω m² along b, 16.8 along c and 21.1 along a, with a harmonic mean of 15.9.", "The mean plasma frequency is 3.20 eV for the majority spin and 2.18 eV for the minority spin, which add in squares. In these sums the two spins have 0.26 and 0.09 states per eV and atom, with root-mean-square velocities of 4.50 and 5.08 × 10⁵ m/s. With one relaxation time, the current's spin polarisation is 37%, in favour of the majority spin."]}, "run_times": {"this_property": ["r²SCAN single point with band energies, 6 runs (8 atoms, 840 k-points, spin-polarised): from 25 s (bands at 320 k-points) to 48 s (bands at 420 k-points) on 16 vCPUs (AMD EPYC), summing to 3.7 min.", "BoltzTraP2, band interpolation and Boltzmann transport, 3 runs (8 atoms, 10 bands): from 4 s (132 irreducible k-points) to 7 s (840 irreducible k-points) on 4 vCPUs (AMD EPYC), summing to 15 s.", "Together these used 61 vCPU-minutes."]}}